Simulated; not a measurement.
{"formula": "Cu6Sn5", "space_group": "C2/c", "property": "lattice thermal conductivity", "of": {"temperature_K": 600}, "method": {"name": "the phonons' Boltzmann equation with three-phonon, four-phonon and isotope scattering but none by electrons, and wave-like tunnelling between branches, on forces from r²SCAN", "program": "The DFT code, phono3py 4.13 and FourPhonon 1.3, with our own scripts for the force constants", "known_error": "In our tests near 300 K, some in PBEsol, crystals that were too anharmonic for this method or had imaginary modes came out at 0.3 to 4 times the measured value."}, "notes": ["In r²SCAN the crystal has no gap, or one of under 0.1 eV. Heat that electrons carry, which is most of a good metal's, is left out, and so is their scattering of phonons. In our test, InAs, InSb and black phosphorus, whose calculated gaps are under 0.1 eV, came within 13% of their measured conductivities. Cu, TiC and θ-TaN came within 15% of the lattice's part in published calculations that have that scattering, but W was 4 times as high. Al was about 2 to 3.5 times as high as published even without it.", "The supercells' electrons are smeared by 0.2 eV, which weakens any anomaly that comes from the Fermi surface.", "Wavevectors q are in the reciprocal axes of the conventional cell.", "The values leave out spin–orbit coupling.", "The remaining notes are on the crystal's structure and ground state.", "r²SCAN puts grey tin, the reference for Sn, about 0.1 eV per atom too far below white tin, the metal (against the real difference in Mehl et al., arXiv:2010.07168). So a metal's formation energy can be about 0.1 eV too high for each Sn atom, as our fit to measured intermetallics also finds, with a wide scatter. That changes its energy above the hull only where elemental Sn is a competing phase."], "caution": "Some of these results are doubtful; see the notes after them.", "values": {"conductivity_W_per_m_K": null}, "structure": {"cell": {"a": 10.985, "b": 7.276, "c": 9.831, "beta": 98.58}, "sites": [["Cu", "4a", 0, 0, 0], ["Cu", "4e", 0, 0.1613, 0.25], ["Cu", "8f", 0.1013, 0.4749, 0.2034], ["Cu", "8f", 0.1938, 0.0047, 0.8914], ["Sn", "4e", 0, 0.801, 0.25], ["Sn", "8f", 0.1081, 0.3373, 0.4706], ["Sn", "8f", 0.2137, 0.1556, 0.1429]], "relaxed_in": "r²SCAN", "starting_structure": "a measured one from the Crystallography Open Database"}, "ground_state": {"method": "r²SCAN", "program": "dft", "energy_above_hull_meV_per_atom": 19, "magnetic_order": "none"}, "notes_on_the_results": {"notes": ["The conductivity isn't settled at 600 K, since in displacements as large as thermal motion's the cubic forces are 33.6% of the harmonic ones, and we trust this perturbation theory only up to 30%. The fitted force constants give no imaginary phonon.", "Its phonons' widths are on average 8.2% of their frequencies, where we trust this perturbation theory only up to 8%. The solution itself came to 0.87 W/(m K), as a mean over directions. That and the figures below may be far off, and count as no values. In our tests, crystals that were too anharmonic mostly came out at 0.4 to 0.9 times their measured conductivities, but CuI at 4 times. The force constants were fitted to the forces in 70 randomly displaced supercells, without the long-range forces of Born charges, which need a gap.", "By direction, the solution came to 0.92 W/(m K) along a, 0.86 along b and 0.84 along c, and its principal values are 0.82, 0.86 and 0.93. The lowest lies 20° from the normal to a and b.", "The heat capacity is 2.33 MJ/(m³ K). In displacements as large as classical thermal motion's, the cubic forces are 34% of the harmonic ones. The strongest bonds set that figure, which says little of a loosely held atom. Over all the modes, most of which carry little heat, the phonons' widths are on average 8.2% of their frequencies. Four-phonon collisions make 16% of the scattering of those that carry the heat.", "Half of the heat is carried by phonons below 38 cm⁻¹, and nine tenths below 91, in a spectrum that reaches 226. Half is carried by free paths of over 9.0 nm, in modes that hold 0.44% of the heat capacity. Half is carried by phonons that are faster than 2.1 km/s, and half by those that live longer than 3.7 ps. These medians follow whichever modes still carry the heat, so more scattering can raise them.", "By frequency, in steps of 20 cm⁻¹ from zero, the shares of the heat are 12, 44, 24, 9, 3, 2 and 2%, with 4% above 140. By branch, counted from the lowest at each wavevector, the first 6 carry 21, 22, 30, 4, 5 and 2%, and the other 60 together 17%.", "These are the 8 modes with the largest shares of the heat on this mesh of 350 wavevectors, each with its number of equivalent wavevectors, its frequency, speed and lifetime, and their joint share: branch 3 at q = (0, 1/7, 0), ×2, 28 cm⁻¹, 4.2 km/s, 12 ps, 4.7%; branch 3 at q = (1/5, 0, 0), ×2, 26 cm⁻¹, 4.2 km/s, 11 ps, 3.8%; branch 3 at q = (0, 0, 1/5), ×2, 29 cm⁻¹, 4.1 km/s, 8.8 ps, 3.3%; branch 3 at q = (1/5, 1/7, 0), ×4, 38 cm⁻¹, 4.0 km/s, 5.6 ps, 3.3%; branch 3 at q = (0, 1/7, 1/5), ×4, 39 cm⁻¹, 3.9 km/s, 5.3 ps, 3.1%; branch 3 at q = (1/5, 0, −1/5), ×2, 37 cm⁻¹, 4.1 km/s, 7.4 ps, 2.5%; branch 2 at q = (1/5, 0, 0), ×2, 15 cm⁻¹, 2.4 km/s, 18 ps, 2.0%; branch 3 at q = (1/5, 1/7, −1/5), ×4, 45 cm⁻¹, 3.9 km/s, 3.6 ps, 1.9%. The modes nearest Γ also stand for the longer waves that the mesh misses, so their shares, and those of the lowest frequencies, depend on the mesh. The four-phonon rates are sampled at random, so the lifetime and share of a mode that is scattered mostly that way can be far off.", "It would be 12% higher without four-phonon scattering, the same with one isotope of each element, and the same by relaxation times. Tunnelling between modes gives 39% of it, or 0.34 W/(m K), which is left out of the shares of the heat above. Tunnelling isn't calculated again for any figure in grains, with one isotope or without four-phonon scattering. Our own correction for the longest sound waves, which phono3py's mesh samples poorly, gives 10% of the conductivity. In grains of 100 nm, whose walls scatter every phonon, it is 0.79 W/(m K), or 91% as much.", "At 600 K its phonons are strongly damped. Heat then also shifts their frequencies, which is left out, and can change the value by a third or more.", "A separate calculation of its harmonic spectrum, by frozen waves, found no imaginary mode at its own wavevectors."]}, "run_times": {"this_property": ["Drawing of randomly displaced supercells: 2 s on 4 vCPUs (Intel Xeon).", "r²SCAN single point, 72 runs: from 76 s (66 atoms, 18 k-points) to 30 min (110 atoms, 16 k-points) on 16 vCPUs, summing to 10 h.", "r²SCAN single point, 2 runs (110 atoms, 48 k-points): 24 to 36 min each on 32 vCPUs.", "phono3py and FourPhonon, phonon Boltzmann transport with three-phonon scattering and randomly sampled four-phonon processes, after a fit of force constants to given forces (22 atoms, 350 three-phonon q-points): 5.9 min on 16 vCPUs (AMD EPYC).", "Together these used 196 vCPU-hours."]}}